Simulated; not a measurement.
{"formula": "Ag2ScNpO6", "space_group": "P2_1/c", "property": "orbital make-up of the electronic states", "method": {"name": "r²SCAN, with Löwdin's projections of the states", "program": "our DFT code", "known_error": "In our tests on 61 crystals, our DFT code and VASP agreed within 0.05 eV on a centre and 1 point on a share nine times in ten, but another choice of orbitals often changes a share by 10 to 60% of itself, and typically moves a centre by 0.1 eV, or by 0.3 for an early metal's d and 0.7 for a metal's p."}, "notes": ["Our DFT code projects the states on free atoms' orbitals, made orthogonal by Löwdin's method, and our own script averages over energy, so counts and shares are approximate.", "A shell's centre is the mean energy of the middle 80% of its filled states, over all its element's atoms, and its marks are the means around their 10% and 90% points. Its count includes its share of the bonds, so a formally empty shell has one too.", "What a shell has below the lowest energy that is counted, as in the 2s bands of N, O and F, is left out, so its count can be short.", "Energies are from the valence-band top, and states are counted down to −12 eV. A shell may have gaps between its marks, so its centre is a mean and needn't be a level. Weight in a distant band can pull a mark far out, and the centre too.", "In reality the 5f states of Np are much changed by spin–orbit coupling and by correlation, which are left out, so their figures are only a rough guide.", "The shares of the highest filled and the lowest empty state are means over any states that are degenerate with them. Those within 0.3 eV can differ, since a flatter band nearby can outweigh that state.", "The rest of the states lies in shells that aren't named, such as most elements' outer s, or in no orbital, as between the atoms. Most metals' empty p shells aren't projected on, so their neighbours' counts and shares take in part of that weight.", "The d shells of Sc and Np are wide enough to take in part of the neighbours' states, so their weight in the filled states can be too high.", "The remaining notes are on the crystal's structure and ground state.", "Where empty 5f levels set the gap, that in r²SCAN can be far narrower than a hybrid functional's, and we haven't tested it against measurement.", "With spin–orbit coupling a gap in r²SCAN is usually too narrow, so it needn't be nearer the real one than the gap without."], "values": {"filled_shells": {"Ag 4d": {"electrons_per_atom": 9.8, "centre_eV": -1.61, "lower_mark_eV": -3.5, "upper_mark_eV": -0.4}, "Sc 3d": {"electrons_per_atom": 1.2, "centre_eV": -3.37, "lower_mark_eV": -4.7, "upper_mark_eV": -1.1}, "Np 6d": {"electrons_per_atom": 1.8, "centre_eV": -4.25, "lower_mark_eV": -4.9, "upper_mark_eV": -2.2}, "Np 5f": {"electrons_per_atom": 3.5, "centre_eV": -2.47, "lower_mark_eV": -3.9, "upper_mark_eV": -0.6}, "O 2p": {"electrons_per_atom": 4.7, "centre_eV": -2.85, "lower_mark_eV": -4.6, "upper_mark_eV": -0.5}}, "shares_within_0.3_eV_of_the_valence_band_top_percent": {"O 2p": 49, "Ag 4d": 44, "Np 5f": 4, "Sc 3d": 1, "the rest": 2}, "shares_within_0.3_eV_of_the_conduction_band_bottom_percent": {"Np 5f": 96, "Ag 4d": 2, "O 2p": 1}, "shares_of_the_highest_filled_state_percent": {"O 2p": 57, "Ag 4d": 36, "Np 5f": 4, "Sc 3d": 1, "the rest": 2}, "shares_of_the_lowest_empty_state_percent": {"Np 5f": 97, "O 2p": 1, "Ag 4d": 1, "the rest": 1}}, "structure": {"cell": {"a": 5.603, "b": 5.719, "c": 9.793, "beta": 124.91}, "sites": [["Ag", "4e", 0.2462, 0.023, 0.7513], ["Sc", "2a", 0, 0, 0], ["Np", "2d", 0.5, 0, 0.5], ["O", "4e", 0.1644, 0.2025, 0.4538], ["O", "4e", 0.2582, 0.7115, 0.4563], ["O", "4e", 0.3409, 0.0237, 0.2545]], "relaxed_in": "r²SCAN", "starting_structure": "a calculated one from the Alexandria database"}, "ground_state": {"method": "r²SCAN", "program": "our DFT code", "energy_above_hull_meV_per_atom": 46, "magnetic_order": "none"}, "run_times": {"this_property": ["Our DFT code, r²SCAN single point with density of states (20 atoms, 100 k-points, 700-point k-mesh for the density of states): 77 s on 16 vCPUs (Intel Xeon)."]}}